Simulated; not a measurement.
{"series": "One layer on HfSSe (S–Hf–Se from the bottom), parallel, on a common lattice", "what_changes": "the upper layer", "about": "These values are gathered from the members' own records, and the series may have further members that aren't given here. A pair of members is compared in the methods that have both. The methods disagree on it if two put it in opposite orders, each by more than any stated margin, and it's otherwise too close to tell if one is within that margin. Signs are counted likewise. A percentage is null where the mean size is within the margin. Agreement between methods doesn't show that they're right.", "quantities": [{"quantity": "the barrier to sliding out of the lower hollow, in meV per cell"}, {"quantity": "the binding energy, in meV/Å²"}, {"quantity": "the spacing in the lower hollow, in Å", "methods_and_checks": ["Plane-wave PAW DFT in VASP, for free-standing layers with static nuclei, each in its method's own structure. Any values in HSE06 or the RPA are instead single points on the r²SCAN+rVV10 structures. Each layer's type of structure is assumed, and it may never have been made in that form. r²SCAN+rVV10's steps are 10% off measured ones in bilayers and 20% in thicker stacks, for BN and dichalcogenides. It puts MoS₂'s above those of WS₂, MoSe₂ and WSe₂, where the one study of all four puts it lowest. Barriers, binding energies and gaps weren't checked against measurements, and the one wall's width that was is 51% too large. "], "members": [{"member": "HfSSe (Se–Hf–S from the bottom)", "r²SCAN+rVV10": 3.13, "LDA": 2.854}, {"member": "HfSSe (S–Hf–Se from the bottom)", "r²SCAN+rVV10": 3.082, "LDA": 2.837}], "agreement": {"margin": 0.005, "all methods": {"on_each_member's_sign": {"agree": 2, "disagree": 0}, "on_each_pair's_order": {"agree": 1, "disagree": 0}}, "LDA against r²SCAN+rVV10": {"on_each_member's_sign": {"agree": 2, "disagree": 0}, "on_each_pair's_order": {"agree": 1, "disagree": 0}, "mean_difference": -0.26, "mean_absolute_difference_as_percent_of_the_mean_size": 8.4, "mean_absolute_difference_in_changes_between_members_as_percent_of_their_mean_size": 64.6}}}, {"quantity": "the gap in the hollow that is lower in r²SCAN+rVV10, in eV", "methods_and_checks": ["Plane-wave PAW DFT in VASP, for free-standing layers with static nuclei, each in its method's own structure. Any values in HSE06 or the RPA are instead single points on the r²SCAN+rVV10 structures. Each layer's type of structure is assumed, and it may never have been made in that form. r²SCAN+rVV10's steps are 10% off measured ones in bilayers and 20% in thicker stacks, for BN and dichalcogenides. It puts MoS₂'s above those of WS₂, MoSe₂ and WSe₂, where the one study of all four puts it lowest. Barriers, binding energies and gaps weren't checked against measurements, and the one wall's width that was is 51% too large. "], "members": [{"member": "HfSSe (Se–Hf–S from the bottom)", "r²SCAN+rVV10": 1.085, "LDA": 0.424, "HSE06": 1.479}, {"member": "HfSSe (S–Hf–Se from the bottom)", "r²SCAN+rVV10": 1.07, "LDA": 0.412, "HSE06": 1.471}], "agreement": {"margin": 0.02, "all methods": {"on_each_member's_sign": {"agree": 2, "disagree": 0}, "on_each_pair's_order": {"agree": 0, "disagree": 0, "too_close_to_tell": 1}}, "LDA against r²SCAN+rVV10": {"on_each_member's_sign": {"agree": 2, "disagree": 0}, "on_each_pair's_order": {"agree": 0, "disagree": 0, "too_close_to_tell": 1}, "mean_difference": -0.66, "mean_absolute_difference_as_percent_of_the_mean_size": 61.2, "mean_absolute_difference_in_changes_between_members_as_percent_of_their_mean_size": null}, "HSE06 against r²SCAN+rVV10": {"on_each_member's_sign": {"agree": 2, "disagree": 0}, "on_each_pair's_order": {"agree": 0, "disagree": 0, "too_close_to_tell": 1}, "mean_difference": 0.398, "mean_absolute_difference_as_percent_of_the_mean_size": 36.9, "mean_absolute_difference_in_changes_between_members_as_percent_of_their_mean_size": null}}}]}